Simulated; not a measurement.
{"conductor": "IrAl (CsCl type)", "space_group": "Pm-3m (221)", "shape": "a free-standing (110) film", "atoms_in_the_bare_cut's_repeat": "Al19Ir19", "nominal_thickness_nm_at_r²SCAN's_lattice": 4.02, "series": ["The (110) films of IrAl (CsCl type)"], "about": "The ballistic conductance counts the channels that are open along the current, with the atoms at rest. It's the most that this perfect periodic structure could pass, with ideal contacts, and isn't a resistivity: a real line conducts far less once it's longer than a mean free path, and roughness can scatter its surface's states most.", "method": "Plane-wave PAW DFT in VASP, in r²SCAN, PBEsol, RPBE and PBEsol+SOC, at 450 eV, with the datasets Al and Ir, about 15 Å of vacuum and no dipole correction. The structure is r²SCAN's, and in PBEsol and RPBE it's scaled evenly to that method's own bulk volume, without being relaxed again. PBEsol+SOC adds spin–orbit coupling to PBEsol's converged potential, without further self-consistency. The self-consistent run, which gives the work function, has a Gaussian smearing of 0.06 eV, and k-points that span 60 Å or more. In its fixed potential we took the bands and their slopes at 165 k-points in r²SCAN. Our own script then continued each level linearly across its cell of that mesh, found the chemical potential at 300 K, and averaged the number of open channels over the electrons' energies. The bulk's values are calculated likewise, along the same direction. The nominal thickness is that of a layer that holds the conductor's atoms at the bulk's mean volume for an atom. The excess energy is at 0 K, over as much of the bulk crystal as its atoms make. 1 fΩ m² is 10⁻¹⁵ Ω m², and one quantum is 77.5 µS.", "structure_found_by": "It's a flat cut through the crystal. It keeps r²SCAN's bulk lattice along its plane, in the shortest repeat. PBEsol relaxed all its atoms, both as cut and from a shaken start with no symmetry. The shaken one ended no lower, to within 11 meV, so r²SCAN then relaxed the other. Longer repeats and other packings weren't searched, so it needn't be the lowest form, and a real film might reconstruct or break up. r²SCAN's relaxation has 0.1 eV of smearing, and k-points that span 40 Å or more. With those it also tried a start with parallel moments and one with mixed signs. No moment of 0.1 μB stayed that lowers the cell by 3 meV, so the final runs start with no spin.", "tests": "Our sums gave free electrons' exact conductance within 1% in one, two and three dimensions, but they can miscount at a node or a small gap, usually upwards, unless the mesh there is very fine. Several metals' bulk conductances are within about 1% of those that a second code, our DFT code, gave by another method, and CoSi's and CuAl2's within 3%. A finer mesh moved most tested bulks' by at most about 1%. In seven films, of Cu, Ru, Mo, NiAl, MoP, CoSi and NbAs, a cutoff of 600 eV, 5 Å more vacuum, denser k-points or a finer mesh for the bands moved r²SCAN's conductance by at most 1.1%, its excess energy by 0.4% and its work function by 0.03 eV (0.7%). ", "lab_check": "The conductance hasn't been checked against measurements. The work functions missed our check, on 24 clean faces of ten elements, in films of 1.5 nm or more, against Derry, Kern and Worth's recommended values (as arXiv:1902.07811 quotes them). On average r²SCAN's were 0.28 eV (5.9%) off, PBEsol's 0.20 eV (4.2%) and RPBE's 0.41 eV (8.7%), mostly too low, where our mark was 5%. Their changes between faces were 38 to 43% off, against a mark of 35%, though about 89% had the right sign.", "results": {"r²SCAN": {"ballistic_conductance_along": {"[001]": {"in_quanta_of_2e2_over_h_per_nm_of_width": 20.4, "per_area_of_the_cross_section_per_fOhm_m2": 0.393, "the_bulk's_per_fOhm_m2": 0.322, "over_the_bulk's": 1.22, "quanta_with_the_chemical_potential_shifted_by_eV": {"-0.2": 20.8, "-0.1": 20.8, "+0.1": 20.3, "+0.2": 22.4}, "conductivity_over_the_bulk's_if_all_states_had_one_lifetime": 0.97}, "[1-10]": {"in_quanta_of_2e2_over_h_per_nm_of_width": 13.5, "per_area_of_the_cross_section_per_fOhm_m2": 0.261, "the_bulk's_per_fOhm_m2": 0.306, "over_the_bulk's": 0.852, "quanta_with_the_chemical_potential_shifted_by_eV": {"-0.2": 13.0, "-0.1": 13.6, "+0.1": 14.0, "+0.2": 15.7}, "conductivity_over_the_bulk's_if_all_states_had_one_lifetime": 0.653}}, "density_of_states_at_the_chemical_potential_per_eV_and_atom_of_the_conductor": 0.202, "the_bulk's_density_of_states": 0.181, "work_function_eV": 5.1, "excess_energy_eV_per_atom": 0.082, "excess_energy_per_nominal_surface_J_m2": 1.97}, "PBEsol": {"lengths_scaled_by": 0.9989, "ballistic_conductance_along": {"[001]": {"in_quanta_of_2e2_over_h_per_nm_of_width": 21.0, "per_area_of_the_cross_section_per_fOhm_m2": 0.405, "the_bulk's_per_fOhm_m2": 0.343, "over_the_bulk's": 1.18, "quanta_with_the_chemical_potential_shifted_by_eV": {"-0.2": 21.5, "-0.1": 21.4, "+0.1": 20.6, "+0.2": 24.7}, "conductivity_over_the_bulk's_if_all_states_had_one_lifetime": 0.936}, "[1-10]": {"in_quanta_of_2e2_over_h_per_nm_of_width": 13.9, "per_area_of_the_cross_section_per_fOhm_m2": 0.268, "the_bulk's_per_fOhm_m2": 0.321, "over_the_bulk's": 0.837, "quanta_with_the_chemical_potential_shifted_by_eV": {"-0.2": 13.6, "-0.1": 14.0, "+0.1": 14.8, "+0.2": 17.7}, "conductivity_over_the_bulk's_if_all_states_had_one_lifetime": 0.627}}, "density_of_states_at_the_chemical_potential_per_eV_and_atom_of_the_conductor": 0.216, "the_bulk's_density_of_states": 0.194, "work_function_eV": 5.13, "excess_energy_eV_per_atom": 0.084, "excess_energy_per_nominal_surface_J_m2": 2.02}, "RPBE": {"lengths_scaled_by": 1.0122, "ballistic_conductance_along": {"[001]": {"in_quanta_of_2e2_over_h_per_nm_of_width": 20.8, "per_area_of_the_cross_section_per_fOhm_m2": 0.396, "the_bulk's_per_fOhm_m2": 0.345, "over_the_bulk's": 1.15, "quanta_with_the_chemical_potential_shifted_by_eV": {"-0.2": 21.7, "-0.1": 21.4, "+0.1": 21.1, "+0.2": 26.8}, "conductivity_over_the_bulk's_if_all_states_had_one_lifetime": 0.902}, "[1-10]": {"in_quanta_of_2e2_over_h_per_nm_of_width": 13.8, "per_area_of_the_cross_section_per_fOhm_m2": 0.262, "the_bulk's_per_fOhm_m2": 0.321, "over_the_bulk's": 0.815, "quanta_with_the_chemical_potential_shifted_by_eV": {"-0.2": 13.8, "-0.1": 14.0, "+0.1": 15.2, "+0.2": 18.9}, "conductivity_over_the_bulk's_if_all_states_had_one_lifetime": 0.621}}, "density_of_states_at_the_chemical_potential_per_eV_and_atom_of_the_conductor": 0.227, "the_bulk's_density_of_states": 0.21, "work_function_eV": 4.91, "excess_energy_eV_per_atom": 0.068, "excess_energy_per_nominal_surface_J_m2": 1.6}, "PBEsol+SOC": {"lengths_scaled_by": 0.9989, "ballistic_conductance_along": {"[001]": {"in_quanta_of_2e2_over_h_per_nm_of_width": 19.2, "per_area_of_the_cross_section_per_fOhm_m2": 0.37, "the_bulk's_per_fOhm_m2": 0.326, "over_the_bulk's": 1.14, "quanta_with_the_chemical_potential_shifted_by_eV": {"-0.2": 20.3, "-0.1": 19.6, "+0.1": 20.1, "+0.2": 23.8}, "conductivity_over_the_bulk's_if_all_states_had_one_lifetime": 0.889}, "[1-10]": {"in_quanta_of_2e2_over_h_per_nm_of_width": 12.8, "per_area_of_the_cross_section_per_fOhm_m2": 0.247, "the_bulk's_per_fOhm_m2": 0.307, "over_the_bulk's": 0.806, "quanta_with_the_chemical_potential_shifted_by_eV": {"-0.2": 12.9, "-0.1": 12.7, "+0.1": 13.8, "+0.2": 16.0}, "conductivity_over_the_bulk's_if_all_states_had_one_lifetime": 0.616}}, "density_of_states_at_the_chemical_potential_per_eV_and_atom_of_the_conductor": 0.214, "the_bulk's_density_of_states": 0.198}}, "agreement_on_the_conductance_per_area": {"[001]": {"range_across_methods_as_percent_of_their_mean": 9, "it_is": "above the bulk's in every method"}, "[1-10]": {"range_across_methods_as_percent_of_their_mean": 8, "it_is": "below the bulk's in every method"}}, "inside_the_film": {"about": "In r²SCAN. The shares of the conductance along [001] weigh each state by its projections on the atoms' spheres, which favour d orbitals.", "layers": 19, "spacings_of_the_top_layers_in_the_bulk_and_here_A": [[2.117, 2.145], [2.117, 2.113], [2.117, 2.116]], "percent_of_the_conductance_by_layer_from_the_top": [["AlIr", 11.5], ["AlIr", 7.6], ["AlIr", 5.2], ["AlIr", 3.9], ["AlIr", 3.8], ["AlIr", 3.9], ["AlIr", 4.1], ["AlIr", 4.1], ["AlIr", 4.0], ["AlIr", 3.8], ["AlIr", 4.0], ["AlIr", 4.1], ["AlIr", 4.1], ["AlIr", 3.9], ["AlIr", 3.8], ["AlIr", 3.9], ["AlIr", 5.2], ["AlIr", 7.6], ["AlIr", 11.5]], "surface_states": {"about": "States with over three quarters of their weight within 5 Å of the outermost atoms. We haven't tested which of them are topological.", "percent_of_the_conductance": 25, "percent_of_the_atoms_that_lie_there": 32}}, "structure_in_r²SCAN": {"repeat_A": [[2.994, 0.0, 0.0], [0.0, 4.2342, 0.0]], "currents'_directions": {"[001]": [1.0, 0.0, 0.0], "[1-10]": [0.0, 1.0, 0.0]}, "atoms_A": [["Al", 1.497, 2.117, 7.37], ["Ir", 0.0, 0.0, 7.594], ["Al", 1.497, 0.0, 9.575], ["Ir", 0.0, 2.117, 9.678], ["Al", 1.497, 2.117, 11.717], ["Ir", 0.0, 0.0, 11.761], ["Al", 1.497, 0.0, 13.84], ["Ir", 0.0, 2.117, 13.87], ["Al", 1.497, 2.117, 15.962], ["Ir", 0.0, 0.0, 15.976], ["Al", 1.497, 0.0, 18.081], ["Ir", 0.0, 2.117, 18.086], ["Al", 1.497, 2.117, 20.198], ["Ir", 0.0, 0.0, 20.2], ["Al", 1.497, 0.0, 22.315], ["Ir", 0.0, 2.117, 22.316], ["Al", 1.497, 2.117, 24.432], ["Ir", 0.0, 0.0, 24.432], ["Al", 1.497, 0.0, 26.55], ["Ir", 0.0, 2.117, 26.55], ["Al", 1.497, 2.117, 28.668], ["Ir", 0.0, 0.0, 28.668], ["Al", 1.497, 0.0, 30.785], ["Ir", 0.0, 2.117, 30.784], ["Al", 1.497, 2.117, 32.902], ["Ir", 0.0, 0.0, 32.9], ["Al", 1.497, 0.0, 35.019], ["Ir", 0.0, 2.117, 35.014], ["Al", 1.497, 2.117, 37.138], ["Ir", 0.0, 0.0, 37.124], ["Al", 1.497, 0.0, 39.26], ["Ir", 0.0, 2.117, 39.23], ["Al", 1.497, 2.117, 41.383], ["Ir", 0.0, 0.0, 41.339], ["Al", 1.497, 0.0, 43.525], ["Ir", 0.0, 2.117, 43.422], ["Al", 1.497, 2.117, 45.73], ["Ir", 0.0, 0.0, 45.506]]}, "run_times": ["r²SCAN relaxation of a bulk crystal, in VASP, 2 runs (2 atoms): 14 to 30 s each on 16 vCPUs (AMD EPYC, Intel Xeon).", "r²SCAN bands of a bulk crystal, in VASP (2 atoms): 259 s on 16 vCPUs (AMD EPYC).", "PBEsol relaxation of a bulk crystal, in VASP, 2 runs (2 atoms): 6 to 9 s each on 16 vCPUs (AMD EPYC, Intel Xeon).", "PBEsol bands of a bulk crystal, in VASP (2 atoms): 107 s on 16 vCPUs (AMD EPYC).", "RPBE relaxation of a bulk crystal, in VASP, 2 runs (2 atoms): 5 to 11 s each on 16 vCPUs (Intel Xeon).", "RPBE bands of a bulk crystal, in VASP (2 atoms): 81 s on 16 vCPUs (AMD EPYC).", "PBEsol bands with spin–orbit coupling of a bulk crystal, in VASP (2 atoms): 202 s on 16 vCPUs (Intel Xeon).", "PBEsol relaxation of a film, in VASP, 2 runs (38 atoms): 1,136 to 5,282 s each on 32 vCPUs (AMD EPYC).", "r²SCAN relaxation of a film, in VASP (38 atoms): 3,375 s on 32 vCPUs (AMD EPYC).", "r²SCAN single point of a film, in VASP, 2 runs (38 atoms): 3,990 to 5,680 s each on 32 vCPUs (AMD EPYC, Intel Xeon).", "r²SCAN bands of a film, in VASP (38 atoms): 5,425 s on 32 vCPUs (AMD EPYC).", "r²SCAN single point of a bulk crystal, in VASP (2 atoms): 103 s on 16 vCPUs (AMD EPYC).", "PBEsol bands of a film, in VASP (38 atoms): 4,634 s on 32 vCPUs (AMD EPYC).", "PBEsol single point of a bulk crystal, in VASP (2 atoms): 40 s on 16 vCPUs (AMD EPYC).", "RPBE bands of a film, in VASP (38 atoms): 2,920 s on 32 vCPUs (Intel Xeon).", "RPBE single point of a bulk crystal, in VASP (2 atoms): 69 s on 16 vCPUs (AMD EPYC).", "PBEsol bands with spin–orbit coupling of a film, in VASP (38 atoms): 11,055 s on 32 vCPUs (AMD EPYC)."]}